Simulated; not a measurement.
{"formula": "InZr4Se8", "space_group": "R-3m", "property": "relaxed structure and formation energy", "method": {"name": "r²SCAN+rVV10", "program": "dft"}, "notes": ["A learned potential took the relaxation's first steps, and DFT finished it. No distortion of lower symmetry was looked for, except any that an order of spins or orbitals brings, so the crystal may be unstable against one.", "The hull is built from a list of measured and predicted phases of these elements, in the same method. Most of those were relaxed by a learned potential and then loosely by DFT, which in a few left the potential's cell as it was.", "In our tests the cohesive energies of 22 transition metals missed by 0.4 eV per atom on average, and a compound carries its elements' errors in proportion.", "The states at the Fermi level are averaged over about 0.1 eV.", "A label such as Zr1 counts that element's sites, in the structure's order.", "The formation energy is relative to fcc In, ω-Zr (lower in r²SCAN+rVV10 than its usual form) and trigonal Se.", "Our list of phases has no other structure of this formula, so none was compared."], "structure": {"cell": {"a": 7.527, "c": 21.907}, "sites": [["In", "3a", 0, 0, 0], ["Zr", "3b", 0, 0, 0.5], ["Zr", "9d", 0.5, 0, 0.5], ["Se", "6c", 0, 0, 0.2392], ["Se", "18h", 0.166, 0.834, 0.5737]], "relaxed_in": "r²SCAN+rVV10", "before_relaxation": {"source": "a calculated one from the Alexandria database", "space_group": "R-3m", "cell": {"a": 7.562, "c": 23.44}, "sites": [["In", "3a", 0, 0, 0], ["Zr", "3b", 0, 0, 0.5], ["Zr", "9d", 0.5, 0, 0.5], ["Se", "6c", 0, 0, 0.2352], ["Se", "18h", 0.166, 0.834, 0.5696]]}}, "values": {"formation_energy_eV_per_atom": -1.428, "energy_above_hull_meV_per_atom": 21, "cohesive_energy_eV_per_atom": 5.13, "band_gap_eV": 0.0, "states_at_fermi_level_per_eV_per_atom": 0.32, "unenhanced_sommerfeld_coefficient_mJ_per_K2_per_mol_of_atoms": 0.76, "density_g_per_cm3": 5.15, "volume_Å3_per_atom": 27.56, "magnetic_order": "none", "dimensions_of_bonding": 3, "is_polar": false, "nearest_neighbours_Å": {"Zr–Se": 2.69, "In–Se": 2.98}, "neighbours": {"In": "6 Se at 2.98 Å [InSe₆ octahedron, angles 79 to 101°]", "Zr1": "6 Se at 2.70 Å [ZrSe₆ octahedron]", "Zr2": "6 Se (2 at 2.69 and 4 at 2.71 Å) [ZrSe₆ octahedron]", "Se1": "3 Zr at 2.69 Å", "Se2": "3 Zr (1 at 2.70 and 2 at 2.71 Å) and 1 In at 2.98 Å"}, "shortest_distances_of_other_pairs_Å": {"Zr–Zr": 3.76}, "lowest_mixture_of_other_formulas": [{"formula": "ZrSe2", "space_group": "P-3m1", "share_of_atoms": 0.923, "formation_energy_eV_per_atom": -1.57, "structure_is_from": "the Materials Project"}, {"formula": "In", "share_of_atoms": 0.077}], "energy_above_that_mixture_meV_per_atom": 21}, "notes_on_the_results": {"notes": ["Through its 6 Se, In shares edges with 6 Zr, and corners with 6 Zr. Through its 6 Se, Zr1 shares edges with 6 Zr, and corners with 6 In. Through its 6 Se, Zr2 shares edges with 2 In and 6 Zr.", "No lower state came from starting with parallel spins."], "on_the_method": {"known_error": "On compounds with a large volume per atom in our tests, it missed measured formation enthalpies by 0.06 eV per atom and volumes by 1.7% on average. Its competing phases and elements may have used any of our builds. Put on one zero, their energies agreed within 0.13 meV per atom in nine of ten, but about one magnetic run in fifty ended in another state."}}, "run_times": {"relaxation_and_ground_state": ["The learned potential PET-MAD, first guess at the structure, which DFT may not use (13 atoms): 11 s on 4 vCPUs (AMD EPYC).", "r²SCAN+rVV10 single point, 2 runs (13 atoms): 15 s (108 k-points, light settings) and 16 s (25 k-points, spin-polarised) on 4 vCPUs (AMD EPYC).", "r²SCAN+rVV10 single point, 3 runs (13 atoms): from 9 s to 10 s (both of those: 108 k-points, spin-polarised, light settings) on 16 vCPUs (AMD EPYC), summing to 29 s.", "r²SCAN+rVV10 relaxation, 2 runs (13 atoms, 100 k-points): 9 s (2 steps) and 17 s (7 steps) on 16 vCPUs (AMD EPYC).", "r²SCAN+rVV10 single point with band energies (13 atoms, 162 k-points, bands at 90 k-points): 17 s on 16 vCPUs (AMD EPYC).", "Together these used 22 vCPU-minutes."]}}